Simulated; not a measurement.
{"formula": "Ba4LaCrTi4O15", "space_group": "Cmmm", "property": "electronic permittivity and Born charges", "method": {"name": "HSE06 perturbation theory, with the ions held, on the structure from r²SCAN+U (U = 1 eV on Cr and 1.4 eV on Ti), in its magnetic order and averaged over that order's domains", "program": "dft", "known_error": "In our tests of HSE06 on 15 magnetic insulators, beside four in which it gave no value or didn't finish, the electronic permittivity was typically 6% from the measured one, and no crystal's mean error was much over 10%, except in two compounds of Eu, whose values were 20 and 51% too high."}, "notes": ["The indices and the reflectance, at normal incidence, hold well below the gap and above the vibrations, and the polarisability is by Clausius and Mossotti's relation. A single permittivity is a mean over directions, and the single index and the reflectance follow from the mean electronic permittivity. The principal indices are listed lowest first, and the birefringence is their spread.", "Tensors have x along a and y in the plane of a and b, and a Born tensor is that of the atom at its site's listed position, with a row for each direction of the field. An element's sites are numbered in the structure's order.", "The remaining notes are on the crystal's structure and ground state.", "In our tests on oxides, the gap in r²SCAN with a U missed measured ones by 0.5 eV on average, and was about as often too wide as too narrow.", "r²SCAN+U can choose the wrong magnetic order, or give one to a crystal that really has none."], "caution": "Some of these results are doubtful; see the notes after them.", "values": {"electronic_permittivity": 5.37, "refractive_index": 2.32, "principal_refractive_indices": [2.309, 2.313, 2.328], "birefringence": 0.018, "reflectance_below_the_gap": 0.158, "electronic_polarisability_Å3_per_formula_unit": 44.4, "electronic_permittivity_tensor": [[5.35, 0, 0], [0, 5.42, 0], [0, 0, 5.33]], "born_charges_e": [{"site": "Ba1", "mean": 2.75, "tensor": [[2.77, 0, 0], [0, 2.71, 0], [0, 0, 2.77]]}, {"site": "Ba2", "mean": 2.79, "tensor": [[2.86, 0, 0], [0, 2.78, 0], [0, 0, 2.73]]}, {"site": "La", "mean": 4.28, "tensor": [[3.87, 0, 0], [0, 4.58, 0], [0, 0, 4.4]]}, {"site": "Cr", "mean": 3.74, "tensor": [[4.06, 0, 0], [0, 3.41, 0], [0, 0, 3.75]]}, {"site": "Ti1", "mean": 6.57, "tensor": [[6.34, 0, 0], [0, 6.86, 0], [0, 0, 6.5]]}, {"site": "Ti2", "mean": 6.92, "tensor": [[6.86, 0, 0], [0, 6.9, 0], [0, 0, 7.0]]}, {"site": "O1", "mean": -2.69, "tensor": [[-2.26, 0, 0], [0, -2.02, 0], [0, 0, -3.77]]}, {"site": "O2", "mean": -3.22, "tensor": [[-3.77, 1.7, 0], [1.7, -3.78, 0], [0, 0, -2.1]]}, {"site": "O3", "mean": -3.12, "tensor": [[-1.97, 0, 0], [0, -2.2, 0], [0, 0, -5.18]]}, {"site": "O4", "mean": -3.23, "tensor": [[-2.07, 0, 0], [0, -2.05, 0], [0, 0, -5.58]]}, {"site": "O5", "mean": -2.87, "tensor": [[-3.19, 1.22, 0], [1.11, -3.3, 0], [0, 0, -2.1]]}, {"site": "O6", "mean": -3.2, "tensor": [[-3.73, -1.71, 0], [-1.72, -3.8, 0], [0, 0, -2.06]]}]}, "structure": {"cell": {"a": 5.635, "b": 28.023, "c": 3.975}, "sites": [["Ba", "4i", 0, 0.1996, 0], ["Ba", "4i", 0, 0.4019, 0], ["La", "2a", 0, 0, 0], ["Cr", "2c", 0.5, 0, 0.5], ["Ti", "4j", 0, 0.098, 0.5], ["Ti", "4j", 0, 0.3006, 0.5], ["O", "2b", 0.5, 0, 0], ["O", "4f", 0.25, 0.25, 0.5], ["O", "4i", 0, 0.0958, 0], ["O", "4i", 0, 0.3004, 0], ["O", "8q", 0.2359, 0.0477, 0.5], ["O", "8q", 0.2496, 0.3511, 0.5]], "relaxed_in": "r²SCAN+U (U = 1 eV on Cr and 1.4 eV on Ti)", "starting_structure": "a calculated one from the Alexandria database"}, "ground_state": {"method": "r²SCAN+U", "program": "dft", "energy_above_hull_meV_per_atom": 8, "magnetic_order": "antiferromagnetic"}, "notes_on_the_results": {"notes": ["Those differ slightly, which adds to the error of any difference between the runs, and can by itself fail a check.", "The field's k-mesh was a little too coarse. So HSE06's response is corrected by half of the change that PBEsol+U shows from that mesh to a converged one, since HSE06's electronic permittivity changed by about that share in our tests. Uncorrected, the mean electronic permittivity is 5.30.", "The structure's stability wasn't tested in HSE06. In r²SCAN+U a vibration at Γ is imaginary, at 145i cm⁻¹."]}, "run_times": {"this_property": ["HSE06 single point (50 atoms, 9 k-points, spin-polarised): 2.1 min on 16 vCPUs (Intel Xeon).", "HSE06 DFPT permittivity and Born charges with their ground state (50 atoms, 9 k-points, spin-polarised): 66 min on 32 vCPUs (Intel Xeon).", "PBEsol+U single point, 2 runs (50 atoms, spin-polarised): 19 s (18 k-points) and 78 s (72 k-points) on 16 vCPUs (Intel Xeon).", "PBEsol+U single point with band energies, 3 runs (50 atoms, 72 k-points, spin-polarised): from 83 s (bands at 41 k-points) to 1.9 min (bands at 52 k-points) on 16 vCPUs (Intel Xeon), summing to 4.7 min.", "PBEsol+U DFPT permittivity and Born charges with their ground state (50 atoms, 9 k-points, spin-polarised): 10 min on 16 vCPUs (Intel Xeon).", "PBEsol+U DFPT permittivity and Born charges with their ground state (50 atoms, 30 k-points, further k-points of its own for the field's response, spin-polarised): 17 min on 16 vCPUs (Intel Xeon).", "Together these used 45 vCPU-hours."]}}